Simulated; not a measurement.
{"material": "amorphous Hf₆₀Y₄₀ oxynitride with 42% N", "family": "amorphous high-κ oxides", "design": {"base": "Hf", "second": "Y", "second_percent": 40, "third": null, "third_percent": 0, "fourth": null, "fourth_percent": 0, "nitrogen": 42}, "nominal_atomic_percent": {"Hf": 24.12, "N": 25.12, "O": 34.68, "Y": 16.08}, "method": "One cell of this glass, which learned potentials quenched from the melt and DFT then relaxed. One cell's values scatter about the glass's. Springs kept the hot anions from pairing. So fast a quench leaves more disorder than a real glass has, and the composition may really crystallise or unmix. VASP then calculated the cells in r²SCAN+rVV10 at one k-point, without spin. A cell counts as relaxed if no force is over 0.15 eV/Å. A learned potential proposes how the ions follow a strain or a field, and directions in which it slides are pinned. That can leave one cell's modulus a fifth too high. The moduli are Voigt's averages, an upper bound. Neighbours are counted within 1.32 times the cation's usual distance to its three nearest anions, and their means are over the cations. The mean bond length averages each kind of bond's median. The formation energy is from the elements' crystals and molecules, whose runs had their own cutoff and k-meshes, with no correction. The electrons' responses are plain r²SCAN's. The spectrum is of independent electrons on a finer mesh, with the empty bands raised by HSE06's shift. Tauc's line is fitted where α is 30,000 to 200,000 per cm, and no gap is given where it ends well below the cells' lowest transitions. The index is at 633 nm, from ε∞ in a finite field, with that spectrum's dispersion.", "check_against_measurements": {"summary": "Against measurements on dense films and bulk glasses of oxides and oxynitrides, this method's mean error, and its root-mean-square error in a change, were: density 1% low and 5% (45 cases); Young's modulus 18% low and 21% (29 cases); index 1% high and 3% (34 cases); dielectric constant κ 3% low and 37% (76 cases); Tauc gap 13% low and 23% (31 cases, and 1 with no value). Over amorphous materials of all sorts, they were 1% high and 2% for 50 bond lengths, and 1% high and 13% for 53 coordination numbers. No formation energy or thermal conductivity was compared.", "properties": {"density": {"bar": "met", "least_change_taken_as_resolved": "12%"}, "Young's modulus": {"bar": "missed, with an error in a change of 21% (23% among films), against a bar of 11% and 64% for predicting no change", "least_change_taken_as_resolved": "26%"}, "refractive index": {"bar": "missed, with an error in a change of 4.1% among films, against a bar of 3.5% and 19% for predicting no change", "least_change_taken_as_resolved": "7%"}, "dielectric constant κ": {"bar": "missed, with an error in a change of 37% (45% among films), against a bar of 15% and 90% for predicting no change", "least_change_taken_as_resolved": "57%"}, "Tauc gap": {"bar": "missed, with an error in a change of 23%, against a bar of 9% and 39% for predicting no change", "least_change_taken_as_resolved": "26%"}, "mean bond length": {"bar": "missed, with an error in a change of 2.7% among films, against a bar of 2% and 22% for predicting no change", "least_change_taken_as_resolved": "4%"}, "mean coordination number": {"bar": "missed, with an error in a change of 13% (15% among films), against a bar of 10% and 69% for predicting no change", "least_change_taken_as_resolved": "17%"}}}, "atoms_in_the_cell": {"Hf": 25, "N": 26, "O": 35, "Y": 16}, "density_g_per_cm3": 8.012, "youngs_modulus_gpa": 119.038, "mean_coordination": 5.927, "mean_bond_length_angstrom": 2.211, "formation_energy_ev_per_atom": -2.856, "bulk_modulus_gpa": 124.116, "shear_modulus_gpa": 44.412, "failures": [], "structure_from_the_learned_potential": {"cubic_cell_side_angstrom": 11.209, "positions_angstrom": {"Hf": [[7.783, 3.884, 8.083], [2.603, 6.107, 5.585], [7.755, 1.669, 10.492], [7.834, 1.024, 5.047], [5.096, 0.662, 3.387], [3.337, 10.698, 0.666], [5.038, 10.345, 9.331], [3.655, 5.499, 2.558], [8.501, 9.459, 3.824], [5.549, 9.225, 5.649], [5.491, 4.717, 5.926], [4.381, 6.613, 8.223], [9.927, 9.113, 9.07], [10.057, 3.737, 5.401], [4.644, 7.647, 11.165], [6.962, 4.812, 0.15], [10.219, 4.05, 10.072], [4.716, 3.38, 9.116], [9.975, 1.271, 7.439], [9.823, 4.129, 1.874], [2.556, 1.119, 9.176], [0.385, 9.249, 1.691], [0.111, 6.587, 3.977], [7.972, 6.6, 5.941], [1.522, 8.536, 9.904]], "N": [[6.374, 6.11, 7.254], [2.898, 10.157, 9.617], [7.536, 11.188, 3.222], [0.438, 9.213, 7.942], [3.927, 7.778, 5.792], [7.122, 8.264, 4.823], [9.411, 11.062, 5.625], [6.515, 3.306, 10.013], [4.487, 5.527, 9.899], [4.59, 1.22, 8.972], [4.042, 1.072, 1.74], [8.472, 5.278, 9.853], [9.073, 2.499, 9.084], [0.434, 4.728, 8.929], [2.569, 7.507, 0.085], [8.903, 0.483, 0.524], [2.715, 3.142, 9.648], [7.007, 5.326, 4.605], [9.224, 5.097, 6.745], [5.874, 3.25, 7.265], [11.172, 9.597, 11.003], [2.138, 6.553, 3.584], [0.03, 2.302, 6.114], [5.273, 8.202, 9.15], [8.346, 5.47, 1.822], [5.058, 9.671, 0.303]], "O": [[9.529, 11.028, 8.822], [8.527, 2.492, 6.444], [2.523, 4.448, 1.346], [8.943, 7.896, 7.651], [8.194, 8.471, 2.096], [6.097, 2.223, 4.376], [0.454, 1.527, 8.69], [9.745, 7.713, 4.753], [2.213, 9.876, 2.135], [10.903, 7.315, 9.761], [1.786, 0.781, 11.179], [3.695, 1.173, 4.664], [2.381, 7.213, 8.327], [9.012, 2.733, 3.718], [8.016, 3.086, 1.012], [6.572, 6.87, 0.242], [5.558, 4.788, 1.862], [0.832, 4.965, 5.924], [4.82, 9.913, 3.939], [2.559, 1.357, 7.086], [10.989, 7.442, 2.173], [1.687, 10.027, 5.184], [0.726, 1.57, 2.99], [8.428, 8.608, 10.428], [10.391, 10.108, 3.016], [6.803, 11.179, 9.987], [10.682, 4.733, 3.627], [4.568, 7.31, 2.278], [6.409, 11.15, 5.88], [0.947, 7.435, 5.766], [10.801, 2.66, 0.584], [4.581, 10.187, 7.254], [10.819, 5.198, 0.508], [3.588, 4.93, 7.038], [3.975, 4.82, 4.449]], "Y": [[1.555, 1.005, 4.953], [1.496, 3.415, 7.503], [2.016, 2.334, 1.429], [6.997, 3.664, 3.085], [2.584, 9.228, 7.115], [6.766, 6.884, 2.76], [10.887, 9.347, 5.876], [9.499, 7.023, 0.465], [3.1, 8.615, 3.682], [7.323, 7.2, 9.148], [4.766, 1.247, 6.677], [2.152, 5.262, 10.47], [9.765, 0.973, 2.473], [11.007, 6.424, 7.662], [10.811, 0.66, 10.54], [7.401, 10.025, 0.641]]}}, "structure_relaxed_by_dft": {"cubic_cell_side_angstrom": 11.217, "positions_angstrom": {"Hf": [[7.812, 3.876, 8.056], [2.6, 6.134, 5.593], [7.76, 1.686, 10.524], [7.856, 1.024, 5.083], [5.123, 0.63, 3.392], [3.308, 10.71, 0.662], [5.03, 10.352, 9.351], [3.635, 5.525, 2.554], [8.501, 9.402, 3.807], [5.58, 9.211, 5.706], [5.479, 4.729, 5.923], [4.389, 6.632, 8.233], [9.926, 9.126, 9.063], [10.066, 3.752, 5.388], [4.657, 7.645, 11.191], [6.925, 4.812, 0.136], [10.226, 4.063, 10.083], [4.745, 3.365, 9.094], [9.993, 1.275, 7.444], [9.807, 4.102, 1.888], [2.535, 1.146, 9.173], [0.385, 9.228, 1.723], [0.105, 6.585, 4.005], [7.98, 6.602, 5.93], [1.533, 8.527, 9.918]], "N": [[6.386, 6.115, 7.252], [2.885, 10.186, 9.626], [7.582, 11.188, 3.255], [0.438, 9.25, 7.937], [3.937, 7.788, 5.815], [7.119, 8.234, 4.811], [9.466, 11.127, 5.696], [6.54, 3.323, 9.982], [4.533, 5.548, 9.919], [4.59, 1.224, 8.96], [4.055, 1.058, 1.747], [8.49, 5.292, 9.871], [9.081, 2.503, 9.107], [0.434, 4.737, 8.928], [2.576, 7.486, 0.08], [8.913, 0.46, 0.533], [2.721, 3.166, 9.628], [7.0, 5.31, 4.604], [9.242, 5.102, 6.754], [5.89, 3.248, 7.239], [11.213, 9.611, 11.046], [2.139, 6.595, 3.588], [0.035, 2.331, 6.117], [5.298, 8.226, 9.13], [8.335, 5.451, 1.822], [5.034, 9.675, 0.29]], "O": [[9.543, 11.054, 8.85], [8.548, 2.507, 6.463], [2.527, 4.448, 1.346], [8.939, 7.912, 7.65], [8.185, 8.455, 2.088], [6.101, 2.194, 4.383], [0.465, 1.521, 8.687], [9.735, 7.723, 4.759], [2.228, 9.846, 2.126], [10.922, 7.36, 9.758], [1.803, 0.818, 11.187], [3.7, 1.119, 4.654], [2.385, 7.224, 8.326], [9.011, 2.743, 3.712], [7.955, 3.078, 1.006], [6.592, 6.885, 0.244], [5.549, 4.815, 1.859], [0.814, 4.994, 5.891], [4.875, 9.899, 3.98], [2.567, 1.377, 7.07], [10.962, 7.43, 2.196], [1.708, 10.031, 5.173], [0.719, 1.56, 2.985], [8.446, 8.613, 10.427], [10.416, 10.097, 3.069], [6.782, 0.003, 10.031], [10.677, 4.743, 3.612], [4.566, 7.326, 2.258], [6.452, 11.132, 5.922], [0.949, 7.455, 5.773], [10.773, 2.664, 0.577], [4.575, 10.202, 7.261], [10.793, 5.195, 0.514], [3.6, 4.956, 7.034], [3.966, 4.844, 4.432]], "Y": [[1.56, 1.004, 4.959], [1.506, 3.436, 7.49], [2.032, 2.34, 1.456], [6.968, 3.645, 3.074], [2.572, 9.252, 7.122], [6.75, 6.854, 2.755], [10.898, 9.365, 5.862], [9.476, 7.007, 0.479], [3.148, 8.642, 3.687], [7.335, 7.202, 9.154], [4.775, 1.228, 6.668], [2.173, 5.246, 10.476], [9.757, 0.951, 2.498], [11.009, 6.447, 7.669], [10.817, 0.662, 10.554], [7.403, 10.016, 0.618]]}}, "run_times": ["melt and quench on the learned potential PET-MAD-S 1.6 (with VASP's single points, to correct its pressure), 6 runs (97 to 102 atoms): 9,296 to 11,703 s each on 4 vCPUs (AMD EPYC).", "r²SCAN+rVV10 relaxation in VASP, 6 runs (97 to 102 atoms): 612 to 9,118 s each on 16 vCPUs (AMD EPYC).", "r²SCAN response to a field in VASP, 4 runs (97 to 102 atoms): 1,287 to 2,889 s each on 16 vCPUs (AMD EPYC, Intel Xeon).", "r²SCAN+rVV10 force constants in VASP, 4 runs (97 to 102 atoms): 733 to 1,263 s each on 16 vCPUs (AMD EPYC).", "r²SCAN+rVV10 elastic constants in VASP, 6 runs (97 to 102 atoms): 1,063 to 1,943 s each on 16 vCPUs (AMD EPYC, Intel Xeon).", "HSE06 levels in VASP, 4 runs (97 to 102 atoms): 367 to 449 s each on 16 vCPUs (AMD EPYC, Intel Xeon).", "r²SCAN optical spectrum in VASP, 4 runs (97 to 102 atoms): 731 to 2,289 s each on 16 vCPUs (AMD EPYC, Intel Xeon)."]}